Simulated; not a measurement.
{"formula": "BaMgPd2Zn2", "space_group": "P-3m1", "property": "orbital make-up of the electronic states", "method": {"name": "r²SCAN, with Löwdin's projections of the states", "program": "our DFT code", "known_error": "In our tests on 61 crystals, our DFT code and VASP agreed within 0.05 eV on a centre and 1 point on a share nine times in ten, but another choice of orbitals often changes a share by 10 to 60% of itself, and typically moves a centre by 0.1 eV, or by 0.3 for an early metal's d and 0.7 for a metal's p."}, "notes": ["Our DFT code projects the states on free atoms' orbitals, made orthogonal by Löwdin's method, and our own script averages over energy, so counts and shares are approximate.", "A shell's centre is the mean energy of the middle 80% of its filled states, over all its element's atoms, and its marks are the means around their 10% and 90% points. Its count includes its share of the bonds, so a formally empty shell has one too.", "In our tests against measurement (in arXiv:1505.05245 and arXiv:2007.11150), r²SCAN put the d states of Zn and Cd 1.6 to 3.2 eV too high.", "Energies are from the Fermi level, and states are counted down to −12 eV, or −17 for Ba 5p and Zn 3d. A shell may have gaps between its marks, so its centre is a mean and needn't be a level. Weight in a distant band can pull a mark far out, and the centre too.", "Densities of states are of both spins, and are converged to about 5%, except beside narrow peaks and in dips. Those at the Fermi level are averaged over about 0.1 eV, so beside a steep edge they take in its tail.", "The empty d shell of Ba is projected on for the shares, and not for the counts.", "The d shell of Ba is wide enough to take in part of the neighbours' states, so its weight at the Fermi level can be too high.", "These states are calculated without spin–orbit coupling, which would split Ba 5p."], "caution": "Some of these results are doubtful; see the notes after them.", "structure": {"cell": {"a": 4.434, "c": 7.572}, "sites": [["Ba", "1a", 0, 0, 0], ["Mg", "1b", 0, 0, 0.5], ["Pd", "2d", "1/3", "2/3", 0.327], ["Zn", "2d", "1/3", "2/3", 0.6731]], "relaxed_in": "r²SCAN", "starting_structure": "a calculated one from the Alexandria database"}, "values": {"filled_shells": {"Ba 5p": {"electrons_per_atom": 6.0, "centre_eV": -13.75, "lower_mark_eV": -13.9, "upper_mark_eV": -13.6}, "Pd 4d": {"electrons_per_atom": 9.7, "centre_eV": -2.97, "lower_mark_eV": -4.3, "upper_mark_eV": -2.2}, "Zn 3d": {"electrons_per_atom": 10.0, "centre_eV": -7.28, "lower_mark_eV": -7.4, "upper_mark_eV": -7.1}}, "states_at_the_fermi_level_per_eV_per_atom": 0.44, "mean_states_per_eV_per_atom_in_ranges_from_the_fermi_level": {"−1.5 to 0 eV": 0.39, "−0.3 to 0 eV": 0.46, "0 to 0.3 eV": 0.39, "0 to 1.5 eV": 0.49}, "shares_at_the_fermi_level_percent": {"Ba 5d": 28, "Pd 4d": 11, "the rest": 60}, "states_at_the_fermi_level_per_eV_per_atom_of_its_element": {"Ba 5d": 0.76, "Pd 4d": 0.15, "Zn 3d": 0.006}}, "ground_state": {"method": "r²SCAN", "program": "our DFT code", "energy_above_hull_meV_per_atom": 20, "magnetic_order": "none"}, "notes_on_the_results": {"notes": ["Within 1.5 eV of the Fermi level the density of states, per eV and atom and averaged over about 0.1 eV, is highest (0.67) at +1.35 eV. Within 1.5 eV of the Fermi level it is lowest (0.27) at −1.25 eV.", "The rest of the states lies in shells that aren't named, such as most elements' outer s, or in no orbital, as between the atoms. At the Fermi level it is so large that the named shells are a poor description. Most metals' empty p shells aren't projected on, so their neighbours' counts and shares take in part of that weight."]}, "run_times": {"this_property": ["Our DFT code, r²SCAN single point with density of states, 2 runs (6 atoms, 405 k-points, 2,601-point k-mesh for the density of states): 13 to 14 s each on 16 vCPUs (AMD EPYC).", "Of these, the runs added for the analysis of the shells (methods run: r²SCAN) used 3.5 vCPU-minutes.", "Of these, the runs added for the analysis of the Fermi level (methods run: r²SCAN) used 3.7 vCPU-minutes.", "A calculation may also rest on runs that weren't added for it."]}}